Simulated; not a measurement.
{"material": "amorphous Sb₇S₅₀Te₄₃", "nominal_atomic_percent": {"S": 50.0, "Sb": 7.0, "Te": 43.0}, "how_its_cells_were_made": "A learned potential (a NEP) cooled 6 melts of about 99 atoms (starting temperature 1200 K) at 0.7 K/ps, under 0.3 GPa, and another, PET-MAD, annealed them. VASP, in r²SCAN+rVV10 without spin, then relaxed each glass's atoms and volume at 0 K. The melts were cooled under a load, which was chosen to bring six trial glasses near their measured densities. So fast a quench leaves more disorder than a real glass has, and the composition may really crystallise or unmix.", "cell": "Number 3 of 6. One cell's values scatter about the glass's.", "atoms_in_the_cell": {"S": 49, "Sb": 6, "Te": 42}, "structure": {"method": "A learned potential's quench, last relaxed in r²SCAN+rVV10 by our DFT code.", "cubic_cell_side_angstrom": 14.247, "positions_angstrom": {"S": [[2.63, 6.78, 5.39], [13.62, 3.44, 2.33], [10.22, 4.51, 1.74], [7.39, 12.41, 9.49], [5.96, 4.64, 7.13], [5.07, 6.85, 12.72], [12.29, 11.61, 0.69], [5.08, 0.07, 10.87], [7.72, 3.97, 6.32], [13.85, 6.27, 7.01], [2.28, 12.95, 2.79], [11.99, 1.41, 0.7], [0.37, 13.49, 13.57], [13.56, 13.14, 9.55], [4.57, 9.21, 6.0], [8.88, 0.86, 7.43], [3.44, 3.13, 14.06], [8.51, 1.21, 10.81], [4.26, 4.39, 1.13], [11.42, 0.36, 13.34], [1.58, 6.28, 2.02], [5.84, 13.69, 9.12], [11.92, 1.52, 11.69], [6.57, 11.23, 3.78], [6.02, 6.64, 7.39], [0.82, 5.17, 8.19], [2.81, 12.21, 8.51], [8.69, 9.29, 10.07], [2.69, 2.32, 3.48], [2.12, 4.38, 12.97], [1.26, 10.82, 5.73], [3.88, 11.65, 14.24], [3.38, 1.36, 7.59], [11.66, 14.19, 4.51], [3.08, 9.53, 2.86], [12.4, 9.39, 9.65], [4.51, 8.64, 10.05], [9.07, 6.01, 12.63], [10.01, 12.11, 11.77], [2.36, 2.13, 9.2], [6.45, 1.04, 0.03], [4.02, 5.81, 4.22], [5.15, 0.07, 3.37], [11.08, 8.91, 12.88], [4.03, 5.01, 9.63], [6.93, 3.76, 11.3], [10.04, 2.85, 4.56], [10.81, 11.89, 7.28], [7.1, 3.04, 2.71]], "Sb": [[3.48, 11.28, 4.55], [8.58, 4.72, 3.77], [10.59, 7.86, 10.7], [5.9, 6.51, 10.1], [12.19, 11.08, 12.55], [1.82, 11.04, 1.35]], "Te": [[10.54, 10.9, 2.31], [14.17, 7.43, 0.72], [8.28, 2.54, 0.63], [7.63, 2.62, 9.03], [8.47, 9.0, 4.38], [12.67, 13.47, 7.3], [3.06, 11.5, 11.98], [5.68, 9.42, 0.94], [8.26, 11.84, 13.36], [6.53, 0.68, 5.22], [13.73, 10.89, 4.12], [1.25, 8.91, 12.95], [11.27, 3.9, 8.48], [6.94, 9.42, 12.76], [0.23, 1.32, 0.74], [10.35, 6.5, 0.38], [0.47, 2.87, 4.32], [7.16, 7.31, 2.15], [8.55, 9.16, 7.53], [10.51, 3.65, 11.99], [2.46, 8.26, 8.85], [7.39, 12.25, 5.72], [11.78, 4.03, 5.71], [10.43, 7.09, 5.12], [0.74, 11.16, 9.28], [2.15, 13.71, 6.69], [13.93, 2.98, 8.72], [13.93, 13.69, 3.57], [2.08, 14.1, 11.88], [4.7, 2.92, 10.76], [0.95, 7.0, 10.8], [9.53, 13.84, 9.32], [12.21, 7.85, 3.08], [3.94, 3.58, 5.19], [9.81, 13.47, 3.07], [6.61, 13.45, 1.62], [0.49, 6.17, 4.35], [0.33, 2.86, 12.3], [6.24, 5.38, 14.14], [5.8, 10.42, 7.56], [11.76, 9.63, 7.38], [12.65, 5.11, 13.3]]}}, "density": {"method": "The volume that VASP's r²SCAN+rVV10 gave after the learned potential's quench.", "known_error": "It was about 4% under the measured density in 32 chalcogenide glasses and films.", "g_per_cm3": 4.4}, "thermal_conductivity": {"method": "Calculated by the harmonic theory of Allen and Feldman, in r²SCAN+rVV10 without spin, by our plane-wave PAW DFT code. That relaxed the cell's atoms again at its volume, to 0.003 eV/Å, and found its force constants by perturbation theory, at 300 eV and Γ. They were interpolated to 4×4×4 wavevectors. The long-ranged forces of the Born charges are left out in this cell, where the filled and empty levels at that k-point, which may be a defect's, lie within 0.5 eV, and the levels there are smeared by 0.05 eV. A mode's diffusivity sums its couplings to the others by the heat flux, and we gave that sum's delta function a Gaussian's standard deviation of 0.39 meV, which is four spacings of the lower half of the modes. The modes have Bose–Einstein statistics, and the structure is frozen at every temperature. Anharmonicity, the long free paths of sound waves, any electrons' heat and a film's interfaces are left out.", "known_error": "It usually reads low, and it failed its check on changes. For about 35 chalcogenide glasses and films at room temperature, it gave a median of about 0.75 of the measured value, and 0.6 to 1.15 for eight in ten. Most bulk selenides read about 0.7, as did Ge₂Sb₂Te₅, the best-measured film, while one laboratory's films and two Te-rich glasses mostly read high. It followed the changes among bulk Ge–Ga–Se glasses, but among like tellurides it did worse than assuming none. Other temperatures are unchecked, and many such glasses soften or crystallise below 600 K.", "cautions": ["Some of these results are doubtful; see the notes after them."], "at_300_k_w_per_m_k": 0.166, "along_x_y_and_z_at_300_k_w_per_m_k": [0.168, 0.143, 0.188], "by_temperature_w_per_m_k": {"100 K": 0.152, "150 K": 0.16, "200 K": 0.164, "250 K": 0.165, "300 K": 0.166, "400 K": 0.167, "500 K": 0.168, "600 K": 0.168}, "notes_on_the_results": {"cautions": ["In this cell, some interpolated modes away from Γ are imaginary, and are left out."]}}, "run_times": ["r²SCAN+rVV10 relaxation, perturbation theory and Allen–Feldman sums in our DFT code (97 atoms): 735 s on 16 vCPUs (AMD EPYC)."]}